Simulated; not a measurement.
{"formula": "SrPdAu11", "space_group": "C2/m", "property": "relaxed structure and formation energy", "method": {"name": "r²SCAN", "program": "dft", "known_error": "On alloys and other crystals with few anions or none in our tests, it missed measured formation enthalpies by 0.05 eV per atom and volumes by 1.5% on average. Its competing phases and elements may have used any of our builds. Put on one zero, their energies agreed within 0.13 meV per atom in nine of ten, but about one magnetic run in fifty ended in another state."}, "notes": ["A learned potential took the relaxation's first steps, and DFT finished it. No distortion of lower symmetry was looked for, except any that an order of spins or orbitals brings, so the crystal may be unstable against one.", "The values with spin–orbit coupling rest on a further run, with no atom moved. All the others leave it out.", "The hull is built from a list of measured and predicted phases of these elements, in the same method. Most of those were relaxed by a learned potential and then loosely by DFT, which in a few left the potential's cell as it was.", "In our tests the cohesive energies of 22 transition metals missed by 0.4 eV per atom on average, and a compound carries its elements' errors in proportion.", "The states at the Fermi level are averaged over about 0.1 eV.", "A label such as Au1 counts that element's sites, in the structure's order.", "The formation energy is relative to fcc Sr (ferromagnetic in r²SCAN, unlike the real metal; the moments lower that metal by about 8 meV per Sr atom), fcc Pd (ferromagnetic in r²SCAN, unlike the real metal; the moments lower that metal by about 10 meV per Pd atom) and fcc Au.", "Our list of phases has no other structure of this formula, so none was compared."], "structure": {"cell": {"a": 5.682, "b": 13.343, "c": 7.106, "beta": 112.26}, "sites": [["Sr", "2a", 0, 0, 0], ["Pd", "2c", 0, 0, 0.5], ["Au", "2d", 0, 0.5, 0.5], ["Au", "4e", 0.25, 0.25, 0], ["Au", "8j", 0.1103, 0.392, 0.2183], ["Au", "8j", 0.1571, 0.1722, 0.3523]], "relaxed_in": "r²SCAN", "before_relaxation": {"source": "a calculated one from the Alexandria database", "space_group": "C2/m", "cell": {"a": 5.642, "b": 13.505, "c": 7.237, "beta": 111.56}, "sites": [["Sr", "2a", 0, 0, 0], ["Pd", "2c", 0, 0, 0.5], ["Au", "2d", 0, 0.5, 0.5], ["Au", "4e", 0.25, 0.25, 0], ["Au", "8j", 0.1097, 0.3923, 0.2176], ["Au", "8j", 0.1585, 0.1729, 0.3533]]}}, "values": {"formation_energy_eV_per_atom": -0.24, "energy_above_hull_meV_per_atom": 12, "cohesive_energy_eV_per_atom": 3.59, "band_gap_eV": 0.0, "states_at_fermi_level_per_eV_per_atom": 0.27, "unenhanced_sommerfeld_coefficient_mJ_per_K2_per_mol_of_atoms": 0.63, "density_g_per_cm3": 15.73, "volume_Å3_per_atom": 19.17, "magnetic_order": "none", "formation_energy_with_spin_orbit_eV_per_atom": -0.238, "band_gap_with_spin_orbit_eV": 0.0, "states_at_fermi_level_with_spin_orbit_per_eV_per_atom": 0.28, "dimensions_of_bonding": 3, "is_polar": false, "nearest_neighbours_Å": {"Au–Au": 2.73, "Pd–Au": 2.76, "Sr–Au": 3.26}, "neighbours": {"Sr": "18 Au at 3.26 to 3.63 Å and 2 Pd at 3.55 Å", "Pd": "10 Au (4 at 2.76, 4 at 2.81 and 2 at 2.84 Å) and 2 Sr at 3.55 Å [icosahedron]", "Au1": "8 Au (4 at 2.73 and 4 at 2.94 Å), 2 Pd at 2.84 Å and 2 Sr at 3.61 Å [icosahedron]", "Au2": "10 Au at 2.75 to 2.94 Å and 2 Sr at 3.63 Å [icosahedron]", "Au3": "9 Au at 2.73 to 3.18 Å, 1 Pd at 2.76 Å and 2 Sr at 3.46 and 3.53 Å [distorted icosahedron]", "Au4": "1 Pd at 2.81 Å, 11 Au at 2.86 to 3.52 Å and 1 Sr at 3.26 Å"}, "lowest_mixture_of_other_formulas": [{"formula": "SrAu5", "space_group": "P6/mmm", "share_of_atoms": 0.462, "formation_energy_eV_per_atom": -0.482, "structure_is_from": "the Materials Project"}, {"formula": "PdAu5", "space_group": "Cmmm", "share_of_atoms": 0.308, "formation_energy_eV_per_atom": -0.064, "structure_is_from": "Alexandria"}, {"formula": "PdAu8", "space_group": "I4/mmm", "share_of_atoms": 0.231, "formation_energy_eV_per_atom": -0.044, "structure_is_from": "OQMD"}], "energy_above_that_mixture_meV_per_atom": 12}, "notes_on_the_results": {"notes": ["The relaxed crystal is itself among the listed phases, one from Alexandria.", "No lower state came from starting with parallel spins."]}, "run_times": {"relaxation_and_ground_state": ["The learned potential PET-MAD, first guess at the structure, which DFT may not use (13 atoms): 14 s on 4 vCPUs (Intel Xeon).", "r²SCAN single point, 2 runs (13 atoms): 21 s (144 k-points, light settings) and 25 s (40 k-points, spin-polarised) on 4 vCPUs (Intel Xeon).", "r²SCAN single point, 3 runs (13 atoms): from 11 s (144 k-points, spin-polarised, light settings) to 22 s (420 k-points) on 16 vCPUs, summing to 47 s.", "r²SCAN relaxation (13 atoms, 192 k-points, 5 steps): 13 s on 16 vCPUs (AMD EPYC).", "r²SCAN single point with band energies (13 atoms, 240 k-points, bands at 294 k-points): 26 s on 16 vCPUs (AMD EPYC).", "r²SCAN single point with density of states (13 atoms, 80 k-points, 640-point k-mesh for the density of states): 29 s on 16 vCPUs (Intel Xeon).", "r²SCAN+SOC single point with density of states (13 atoms, 80 k-points, 640-point k-mesh for the density of states): 50 s on 16 vCPUs (AMD EPYC).", "Together these used 48 vCPU-minutes."]}}